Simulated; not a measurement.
{"formula": "C19H14F3OP", "space_group": "P-1", "property": "effective masses", "method": {"name": "r²SCAN+rVV10 without spin–orbit coupling or phonons, as the bare bands' conductivity masses, averaged over each edge's carriers at 300 K", "program": "The DFT code and BoltzTraP2 26.3.1"}, "notes": ["A carrier's mass is the harmonic mean over directions.", "The distance to the next band is the least at one k-point, among the states within 0.1 eV of the edge.", "A density-of-states mass gives the effective density of states at 300 K, and can lie under the conductivity mass where a band isn't parabolic.", "Coordinates of k are in the reciprocal axes of the conventional cell.", "The remaining notes are on the crystal's structure and ground state.", "In a crystal of molecules, the gap in r²SCAN+rVV10 was typically 35 to 45% narrower than by G₀W₀ in our tests."], "values": {"electron_mass_mₑ": 7.6, "electron_masses_by_direction_mₑ": {"at 24° from a": 3.5, "at 26° from the normal to the ac plane": 14, "at 14° from c": 32}, "electron_density_of_states_mass_mₑ": 6.9, "effective_density_of_conduction_states_at_300_K_per_cm3": 4.5e+20, "conduction_bottom_at": "zone-boundary point k = (0.5, 0.5, 0)", "distance_to_the_next_conduction_band_eV": 0.01, "hole_mass_mₑ": 10, "hole_masses_by_direction_mₑ": {"at 22° from [10−1]": 6.8, "at 16° from b": 9.3, "at 5° from [1−11]": 24}, "hole_density_of_states_mass_mₑ": 8.1, "effective_density_of_valence_states_at_300_K_per_cm3": 5.8e+20, "valence_top_at": "zone-boundary point k = (0.5, 0, 0)", "distance_to_the_next_valence_band_eV": 0.0}, "structure": {"cell": {"a": 8.334, "b": 9.708, "c": 10.829, "alpha": 64.66, "beta": 76.17, "gamma": 73.14}, "sites": [["C", "2i", 0.0012, 0.2415, 0.0718], ["C", "2i", 0.0594, 0.78, 0.6932], ["C", "2i", 0.0524, 0.315, 0.7076], ["C", "2i", 0.1067, 0.7931, 0.8036], ["C", "2i", 0.0915, 0.1531, 0.7667], ["C", "2i", 0.0922, 0.2624, 0.2913], ["C", "2i", 0.1693, 0.8086, 0.556], ["C", "2i", 0.152, 0.2853, 0.056], ["C", "2i", 0.1599, 0.3943, 0.5963], ["C", "2i", 0.1987, 0.2937, 0.1667], ["C", "2i", 0.2393, 0.0702, 0.7156], ["C", "2i", 0.3267, 0.8064, 0.9664], ["C", "2i", 0.3297, 0.9122, 0.021], ["C", "2i", 0.3059, 0.3119, 0.5442], ["C", "2i", 0.3696, 0.6464, 0.0451], ["C", "2i", 0.3466, 0.1498, 0.6038], ["C", "2i", 0.3739, 0.8584, 0.1526], ["C", "2i", 0.418, 0.5924, 0.1747], ["C", "2i", 0.4194, 0.6991, 0.2287], ["H", "2i", 0.0051, 0.0911, 0.8508], ["H", "2i", 0.0329, 0.7662, 0.0149], ["H", "2i", 0.0633, 0.6206, 0.2537], ["H", "2i", 0.1299, 0.2677, 0.3778], ["H", "2i", 0.1284, 0.5204, 0.5486], ["H", "2i", 0.2328, 0.3112, 0.9576], ["H", "2i", 0.2985, 0.0365, 0.961], ["H", "2i", 0.319, 0.3198, 0.16], ["H", "2i", 0.3656, 0.5641, 0.0033], ["H", "2i", 0.3739, 0.9416, 0.1949], ["H", "2i", 0.3886, 0.3725, 0.4563], ["H", "2i", 0.4563, 0.6582, 0.3301], ["H", "2i", 0.4552, 0.4676, 0.2321], ["H", "2i", 0.4594, 0.0857, 0.5622], ["P", "2i", 0.2962, 0.8604, 0.7902], ["O", "2i", 0.4494, 0.7929, 0.7139], ["F", "2i", 0.0857, 0.8225, 0.4577], ["F", "2i", 0.2283, 0.9398, 0.5083], ["F", "2i", 0.3049, 0.6895, 0.5619]], "relaxed_in": "r²SCAN+rVV10", "starting_structure": "a measured one from the Crystallography Open Database"}, "ground_state": {"method": "r²SCAN+rVV10", "program": "dft", "energy_above_hull_meV_per_atom": 221, "magnetic_order": "none"}, "notes_on_the_results": {"notes": ["The remaining notes are on the crystal's structure and ground state.", "Its volume ends 6% smaller than in the measured structure from which it began. The calculation leaves out thermal and zero-point expansion."], "on_the_method": {"known_error": "We have no test on crystals of molecules or on bands as narrow as its electrons' and holes', whose masses depend strongly on the functional, and whose real carriers often hop as small polarons."}}, "run_times": {"this_property": ["r²SCAN+rVV10 single point with band energies, 5 runs (76 atoms, 18 k-points): from 46 s (bands at 37 k-points) to 2.2 min (bands at 284 k-points) on 16 vCPUs (Intel Xeon), summing to 7.1 min.", "BoltzTraP2, band interpolation and Boltzmann transport (76 atoms, 15 bands, 356 irreducible k-points): 6 s on 4 vCPUs (AMD EPYC).", "Together these used 1.9 vCPU-hours."]}}